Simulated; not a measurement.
{"formula": "SrSiF6", "space_group": "Fm-3m", "property": "electric field gradients and quadrupole couplings", "method": {"name": "r²SCAN", "program": "dft", "known_error": "In our tests on 74 crystals, 83 quadrupole couplings of various elements lay typically 10% from the measured ones, and within 25% four times in five, though small ones can be far off."}, "notes": ["The gradients are for atoms at rest. Vzz is the tensor's principal value of largest size.", "The remaining notes are on the crystal's structure and ground state.", "The gap of a halide in r²SCAN is typically 25 to 35% too narrow, by our tests."], "values": {"sites": {"Sr": {"Vzz_1e21_V_per_m2": 0.0}, "Si": {"Vzz_1e21_V_per_m2": 0.0}, "F": {"Vzz_1e21_V_per_m2": 12.8, "asymmetry": 0.0, "Vzz_axis": "along ⟨100⟩ (towards a neighbouring Si)"}}}, "structure": {"cell": {"a": 8.198}, "sites": [["Sr", "4a", 0, 0, 0], ["Si", "4b", 0.5, 0.5, 0.5], ["F", "24e", 0.2936, 0, 0]], "relaxed_in": "r²SCAN", "starting_structure": "a calculated one from the Open Quantum Materials Database"}, "ground_state": {"method": "r²SCAN", "program": "dft", "energy_above_hull_meV_per_atom": 42, "magnetic_order": "none"}, "notes_on_the_results": {"notes": ["Among the atoms of F, Vzz lies along 3 different directions.", "By Löwdin's projections, F's p orbital along the axis of Vzz holds 1.78 electrons, and the two across it 1.94 each on average. These counts move charge from anions to cations, so they compare only between sites with like neighbours, and to about 0.03 electron. In our tests an imbalance of under 0.2 electron followed the gradient poorly.", "The remaining notes are on the crystal's structure and ground state.", "The crystal lies 42 meV per atom above another structure of this formula, one built by analogy with a form of BaSiF₆, in space group R-3m."]}, "run_times": {"this_property": ["r²SCAN single point with electric field gradients (8 atoms, 7×7×7 k-mesh): 5 s on 4 vCPUs (AMD EPYC).", "r²SCAN single point (8 atoms, 7×7×7 k-mesh): 4 s on 4 vCPUs (AMD EPYC).", "Together these used 36 vCPU-seconds."]}}